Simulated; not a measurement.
{"formula": "Ba2MnNbO6", "space_group": "I4/mmm", "property": "refractive index and optical absorption", "method": {"name": "r²SCAN+U by independent particles, moved to HSE06's gap, without excitons, local fields, phonons or spin–orbit coupling", "program": "dft", "known_error": "We have no test on magnets, and in our tests on 54 other crystals with direct gaps over 1.2 eV, it missed the refractive index measured below the gap by 3% on average."}, "notes": ["The onsets share the error of HSE06's gap. In our tests on 44 magnetic insulators of 3d metals, HSE06 missed the measured gap, mostly an edge of absorption, by 0.7 eV on average, and was usually too wide.", "The remaining notes are on the crystal's structure and ground state.", "In our tests on oxides, the gap in r²SCAN with a U missed measured ones by 0.5 eV on average, and was about as often too wide as too narrow.", "r²SCAN+U can choose the wrong magnetic order, or give one to a crystal that really has none."], "caution": "Some of these results are doubtful; see the notes after them.", "structure": {"cell": {"a": 5.6, "c": 8.588}, "sites": [["Ba", "4d", 0, 0.5, 0.25], ["Mn", "2a", 0, 0, 0], ["Nb", "2b", 0, 0, 0.5], ["O", "4e", 0, 0, 0.2709], ["O", "8h", 0.2458, 0.2458, 0]], "relaxed_in": "r²SCAN+U (U = 1.7 eV on Mn)", "starting_structure": "a calculated one from the Materials Project"}, "values": {"refractive_index_at_long_wavelengths": 2.18, "electronic_permittivity": 4.74, "refractive_index_at_589_nm": 2.25, "refractive_index_at_589_nm_by_polarisation": {"across c": 2.3, "along c": 2.15}, "birefringence_at_long_wavelengths": 0.119, "birefringence_at_589_nm": 0.156, "abbe_number": null, "onset_of_direct_absorption_at_1_per_μm_eV": 2.91, "onset_above_band_gap_eV": 0.45, "onset_of_direct_absorption_at_10_per_μm_eV": 4.57, "direct_absorption_at_589_nm_per_μm": 0, "efficiency_of_an_ideal_solar_cell_0.5_μm_thick_by_direct_absorption_percent": 4.7}, "ground_state": {"method": "r²SCAN+U", "program": "dft", "energy_above_hull_meV_per_atom": 1, "magnetic_order": "antiferromagnetic"}, "notes_on_the_results": {"notes": ["Every transition is moved up by 1.51 eV, which makes the least direct gap 2.81 eV, as in HSE06. The band gap in HSE06 is 2.46 eV, and without phonons nothing is absorbed between the two.", "The transition across r²SCAN+U's least direct gap is weak: its Kane energy 2|p|²/m is 0.02 eV, as a mean over polarisations (0.01 across c and 0.03 along c). The first transition at that point whose mean Kane energy is 1 eV or more lies 1.19 eV higher.", "Some polarisation reaches 1 per μm at 2.89 eV, and at 3.32 eV all of them do, a spread of 0.43 eV. By axis, it is first reached at 2.89 eV across c and 3.32 eV along c.", "Up to 10 eV, the mean ε₂, smoothed, has a peak of 8.2 at 6.5 eV.", "The mean index rises by 0.0680 from 656 to 486 nm, for an Abbe number of 18.4, which doesn't count, since with phonons the crystal would absorb some of that light across its indirect gap.", "Sunlight (AM1.5G) offers 6.7 mA/cm² above the band gap of 2.46 eV, of which a film 500 nm thick on a mirror, with no reflection at its front, absorbs 2.4 by direct transitions. With only the radiative loss of a perfect absorber with that gap, a film's efficiency would be 4.7%. With so indirect a gap a real film also absorbs with a phonon's help, as silicon does, and could be far more efficient. That is as uncertain as the absorption near the edge.", "The shift exceeds the gap that it corrects, so the strength of the absorption near the edge is uncertain. Where that absorption is strong, the index is uncertain too, even at long wavelengths. In a magnet one shift for all transitions is crude, and those within an ion's own shell, which colour many such crystals, are missing.", "The order of its spins splits polarisations that the given structure makes alike, so the spread of the onsets is unsure, and the birefringence may owe something to that order."]}, "run_times": {"this_property": ["HSE06 single point with band energies (20 atoms, 32 k-points, bands at 1 k-point, spin-polarised): 47 s on 16 vCPUs (AMD EPYC).", "r²SCAN+U single point with independent-particle optics, 2 runs (20 atoms, 216 k-points, spin-polarised): 48 s (1 k-point for the optics, 66 empty bands) and 19 min (99 empty bands) on 16 vCPUs (AMD EPYC).", "Together these used 5.4 vCPU-hours."]}}